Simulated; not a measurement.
{"formula": "Na3Nd2TmTe6", "space_group": "C2/m", "property": "refractive index and optical absorption", "method": {"name": "r²SCAN+rVV10 by independent particles, moved to HSE06's gap, without excitons, local fields, phonons or spin–orbit coupling", "program": "our DFT code", "known_error": "We have no test with 4f electrons held in the core, and in our tests on 54 other crystals with direct gaps over 1.2 eV, it missed the refractive index measured below the gap by 3% on average."}, "notes": ["If p, d or f levels of Te form a band edge, spin–orbit coupling mixes them, which can brighten a weak or forbidden transition, though not one that parity forbids. The 4f electrons of Nd and Tm are held in the core, so every transition from or to them is missing, and the real crystal can absorb light below these onsets.", "The onsets share the error of HSE06's gap. In our tests on six semiconductors with 4f electrons in the core, HSE06's gap was narrower than the measured one, mostly an edge of absorption, by 0.35 eV on average and by up to 0.6.", "Coordinates of k are in the reciprocal axes of the conventional cell.", "The remaining notes are on the crystal's structure and ground state.", "Nd and Tm are calculated as trivalent, with their 4f electrons held in the core, so those moments and levels are left out. Their PAW files are pslibrary's, regenerated with an added f projector that was set by agreement with VASP.", "Tm's empty 4f level may really lie below the conduction band, and narrow the gap.", "The gap in r²SCAN+rVV10 is typically 20 to 30% too narrow, by our tests.", "With spin–orbit coupling a gap in r²SCAN+rVV10 is usually too narrow, so it needn't be nearer the real one than the gap without.", "The ground state's values with spin–orbit coupling are our DFT code's without it, plus the changes that VASP finds in r²SCAN, since our DFT code can't add it with our PAW files that hold 4f electrons in the core."], "caution": "Some of these results are doubtful; see the notes after them.", "values": {"refractive_index_at_long_wavelengths": 2.64, "electronic_permittivity": 6.94, "refractive_index_at_589_nm": 3.0, "refractive_index_at_589_nm_by_polarisation": {"perpendicular to the ab plane": 2.78, "along b": 3.11, "along a": 3.11}, "birefringence_at_long_wavelengths": 0.178, "birefringence_at_589_nm": 0.333, "abbe_number": null, "onset_of_direct_absorption_at_1_per_μm_eV": 2.72, "onset_above_band_gap_eV": 0.99, "onset_of_direct_absorption_at_10_per_μm_eV": 2.81, "direct_absorption_at_589_nm_per_μm": 0, "efficiency_of_an_ideal_solar_cell_0.5_μm_thick_by_direct_absorption_percent": 5.8}, "structure": {"cell": {"a": 7.723, "b": 13.376, "c": 7.865, "beta": 109.14}, "sites": [["Na", "2a", 0, 0, 0], ["Na", "4g", 0, 0.3299, 0], ["Nd", "4h", 0, 0.1661, 0.5], ["Tm", "2d", 0, 0.5, 0.5], ["Te", "4i", 0.2576, 0, 0.7395], ["Te", "8j", 0.2411, 0.3385, 0.7393]], "relaxed_in": "r²SCAN+rVV10", "starting_structure": "a calculated one from the Alexandria database"}, "ground_state": {"method": "r²SCAN+rVV10", "program": "our DFT code", "energy_above_hull_meV_per_atom": 4, "magnetic_order_without_4f_moments": "none"}, "notes_on_the_results": {"notes": ["Every transition is moved up by 0.38 eV, which makes the least direct gap 2.33 eV, as in HSE06. The band gap in HSE06 is 1.74 eV, and without phonons nothing is absorbed between the two.", "The transition across r²SCAN+rVV10's least direct gap, at the zone-boundary point k = (0.5, 0.5, −0.5), is forbidden or nearly so: its Kane energy 2|p|²/m is under 0.01 eV. The first transition at that point whose mean Kane energy is 1 eV or more lies 0.45 eV higher.", "Direct absorption that is under 1 per μm, but can still matter in a thick piece, begins at the least direct gap of 2.33 eV.", "The polarisations' onsets lie close together: their spread, from where one reaches 1 per μm to where all do, is 0.07 eV.", "Up to 9 eV, the mean ε₂, smoothed by 0.1 eV, has peaks of 15 at 3.0 eV and 11 at 5.3 eV.", "The mean index rises by 0.5185 from 656 to 486 nm, for an Abbe number of 3.9, which doesn't count, since the crystal absorbs at or near those wavelengths.", "Sunlight (AM1.5G) offers 21.4 mA/cm² above the band gap of 1.74 eV, of which a film 500 nm thick on a mirror, with no reflection at its front, absorbs 4.5 by direct transitions. With only the radiative loss of a perfect absorber with that gap, a film's efficiency would be 5.8%. With so indirect a gap a real film also absorbs with a phonon's help, as silicon does, and could be far more efficient.", "Spin–orbit coupling, which is left out, narrows the least direct gap by an estimated 0.11 eV, and may move the onsets by as much. A solar cell's efficiency could be far from this one.", "The remaining notes are on the crystal's structure and ground state.", "The ground state's band edges weren't searched for again with spin–orbit coupling, so its gap with that may be too wide."]}, "run_times": {"this_property": ["Our DFT code, HSE06 single point with band energies (12 atoms, 36 k-points, bands at 5 k-points): 4.5 min on 16 vCPUs (Intel Xeon).", "Our DFT code, r²SCAN+rVV10 single point with independent-particle optics (12 atoms, 45 k-points, 160 bands, k·p interpolation between the k-points): 4.3 min on 4 vCPUs (Intel Xeon).", "Our DFT code, r²SCAN+rVV10 single point with independent-particle optics (12 atoms, 45 k-points, 1 k-point for the optics, 39 empty bands): 81 s on 4 vCPUs (Intel Xeon).", "Together these used 95 vCPU-minutes."]}}